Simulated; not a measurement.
{"formula": "Zr2RuPtSb2", "space_group": "I-42d", "property": "elastic stiffness", "method": {"name": "r²SCAN, from the stresses under strains of about 1% with the atoms relaxed, at 0 K", "program": "dft", "known_error": "In our tests of r²SCAN on semiconductors and insulators without moments, the bulk modulus was typically 6% from the measured one (167 crystals), and the shear modulus 4%, mostly too high (57)."}, "notes": ["The constants are the independent ones, in Voigt's notation, with x along a and y in the plane of a and b.", "The first three moduli are a polycrystal's, as Hill's means of Reuss's and Voigt's bounds, and they give the sound speeds and the Debye temperature. The hydrostatic bulk modulus is a single crystal's, in the limit of zero pressure. The minimum conductivity is Cahill's estimate of what vibrations alone would carry in the same solid fully disordered, at high temperature, and isn't the crystal's.", "An elastically stable crystal can still have unstable vibrations.", "The values leave out spin–orbit coupling.", "The remaining notes are on the crystal's structure and ground state.", "The gap in r²SCAN is typically 20 to 30% too narrow, by our tests."], "structure": {"cell": {"a": 6.347, "c": 12.655}, "sites": [["Zr", "8d", 0.2464, 0.25, 0.125], ["Ru", "4a", 0, 0, 0], ["Pt", "4b", 0, 0, 0.5], ["Sb", "8d", 0.7597, 0.25, 0.125]], "relaxed_in": "r²SCAN", "starting_structure": "a calculated one from the Open Quantum Materials Database"}, "values": {"bulk_modulus_GPa": 149, "shear_modulus_GPa": 68.3, "young_modulus_GPa": 178, "poisson_ratio": 0.3, "elastically_stable": true, "elastic_constants_GPa": {"C11": 235, "C12": 106, "C13": 105, "C33": 238, "C44": 70.8, "C66": 69.6}, "density_g_per_cm3": 9.41, "hydrostatic_bulk_modulus_GPa": 149, "bulk_modulus_bounds_GPa": [149, 149], "shear_modulus_bounds_GPa": [68.3, 68.4], "universal_anisotropy_index": 0.01, "bulk_over_shear_modulus": 2.19, "young_moduli_along_x_y_z_GPa": [170, 170, 173], "linear_compressibilities_along_x_y_z_per_TPa": [2.24, 2.24, 2.21], "longitudinal_sound_speed_km_per_s": 5.05, "transverse_sound_speed_km_per_s": 2.69, "mean_sound_speed_km_per_s": 3.01, "debye_temperature_K": 324, "minimum_lattice_thermal_conductivity_W_per_m_K": 0.76}, "ground_state": {"method": "r²SCAN", "program": "dft", "energy_above_hull_meV_per_atom": 0, "magnetic_order": "none"}, "run_times": {"this_property": ["r²SCAN relaxation in a fixed cell for the elastic constants, 4 runs (12 atoms, 75 k-points, 4 steps): 13 to 22 s each on 16 vCPUs (AMD EPYC), summing to 65 s."]}}